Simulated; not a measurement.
{"formula": "K2RhO2F", "space_group": "P-3m1", "property": "band gap", "method": {"name": "HSE06, without phonons or spin–orbit coupling, but for the values that name the coupling", "program": "dft", "known_error": "In our tests on 13 compounds of Ru, Rh or Os without moments, to which it gave under 2.3 eV, HSE06's gap was always wider than the measured one, by 0.35 eV on average."}, "notes": ["If this gap lies between the filled and the empty d levels of Rh, excitations within that shell can absorb light far below it.", "HSE06's band edges were sought on its k-mesh, at points where the ground state's bands lie at or near their edges, and where its own levels pointed to a narrower gap. So a place that symmetry doesn't fix is usually taken from those bands, and is only rough.", "Coordinates of k are in the reciprocal axes of the conventional cell."], "values": {"band_gap_eV": 3.23, "gap_type": "indirect", "valence_top_at": "near k = (0.08, 0, 0.33)", "conduction_bottom_at": "near k = (0, 0.38, 0.33)", "least_direct_gap_eV": 3.69, "least_direct_gap_at": "near k = (0.25, 0, 0.39)", "band_gap_with_spin_orbit_eV": 3.22}, "structure": {"cell": {"a": 3.262, "c": 9.041}, "sites": [["K", "2d", "1/3", "2/3", 0.3096], ["Rh", "1a", 0, 0, 0], ["O", "2d", "1/3", "2/3", 0.8968], ["F", "1b", 0, 0, 0.5]], "relaxed_in": "r²SCAN", "starting_structure": "a calculated one from the Open Quantum Materials Database"}, "ground_state": {"method": "r²SCAN", "program": "dft", "energy_above_hull_meV_per_atom": 51, "band_gap_eV": 1.73, "magnetic_order": "none"}, "notes_on_the_results": {"notes": ["The gap with spin–orbit coupling is HSE06's, less the 0.01 eV that the coupling takes from the gap in r²SCAN on this structure."]}, "run_times": {"this_property": ["HSE06 single point with band energies (6 atoms, 144 k-points, bands at 8 k-points): 13 s on 16 vCPUs (Intel Xeon).", "r²SCAN+SOC single point with band energies (6 atoms, 144 k-points, with a search for the band edges over many further k-points): 4 s on 16 vCPUs (AMD EPYC).", "Together these used 4.5 vCPU-minutes.", "Of these, the runs added for a study of the band edges with spin–orbit coupling (methods run: r²SCAN+SOC) used 64 vCPU-seconds.", "A calculation may also rest on runs that weren't added for it."]}}